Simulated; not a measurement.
{"formula": "Cu2GaAlO2(AsO4)2", "space_group": "P2_1", "property": "relaxed structure and formation energy", "method": {"name": "r²SCAN+U (U = 3 eV on Cu)", "program": "dft", "known_error": "On oxides, oxysalts and halides of mono- and divalent Cu in our tests, each left out of the fit of its elements' energies, it missed measured formation enthalpies by 0.02 eV per atom on average. Its competing phases and elements may have used any of our builds. Put on one zero, their energies agreed within 0.13 meV per atom in nine of ten, but about one magnetic run in fifty ended in another state."}, "notes": ["A learned potential took the relaxation's first steps, and DFT finished it. No distortion of lower symmetry was looked for, except any that an order of spins or orbitals brings, so the crystal may be unstable against one.", "The hull is built from a list of measured and predicted phases of these elements, in the same method. Most of those were relaxed by a learned potential and then loosely by DFT, which in a few left the potential's cell as it was.", "The energies of the metals with a U, and of O₂, F₂ and Cl₂, each have a shift that is fitted to measured formation enthalpies.", "A label such as Cu1 counts that element's sites, in the structure's order.", "Our list of phases has no other structure of this formula, so none was compared.", "The relaxed crystal is itself among the listed phases, one from the Materials Project.", "In our tests on ten oxides and oxychlorides of divalent Cu, the gap in r²SCAN with a U missed measured ones by 0.4 eV on average, and was from 1.0 too narrow to 0.4 too wide.", "r²SCAN+U can choose the wrong magnetic order, or give one to a crystal that really has none."], "caution": "Some of these results are doubtful; see the notes after them.", "structure": {"cell": {"a": 5.681, "b": 10.254, "c": 7.366, "beta": 100.21}, "sites": [["Cu", "2a", 0.1614, 0, 0.4639], ["Cu", "2a", 0.3393, 0.28, 0.5402], ["Ga", "2a", 0.1872, 0.8176, 0.1428], ["Al", "2a", 0.3114, 0.4647, 0.8558], ["As", "2a", 0.1722, 0.75, 0.7217], ["As", "2a", 0.3237, 0.5289, 0.2737], ["O", "2a", 0.0174, 0.4223, 0.7605], ["O", "2a", 0.0923, 0.1802, 0.3788], ["O", "2a", 0.1191, 0.8479, 0.8928], ["O", "2a", 0.1249, 0.6469, 0.1942], ["O", "2a", 0.2073, 0.4447, 0.4324], ["O", "2a", 0.2939, 0.8327, 0.5639], ["O", "2a", 0.361, 0.6298, 0.8078], ["O", "2a", 0.3746, 0.4375, 0.0956], ["O", "2a", 0.4114, 0.0992, 0.6273], ["O", "2a", 0.4931, 0.8639, 0.2378]], "relaxed_in": "r²SCAN+U (U = 3 eV on Cu)", "before_relaxation": {"source": "a calculated one from the Materials Project", "space_group": "P2_1", "cell": {"a": 5.761, "b": 10.395, "c": 7.472, "beta": 100.54}, "sites": [["Cu", "2a", 0.1602, 0, 0.4612], ["Cu", "2a", 0.3379, 0.2825, 0.539], ["Ga", "2a", 0.1883, 0.8183, 0.145], ["Al", "2a", 0.3125, 0.4651, 0.8564], ["As", "2a", 0.1756, 0.7499, 0.7228], ["As", "2a", 0.3261, 0.5301, 0.2755], ["O", "2a", 0.0186, 0.423, 0.7626], ["O", "2a", 0.0924, 0.18, 0.3821], ["O", "2a", 0.1187, 0.8457, 0.8954], ["O", "2a", 0.1258, 0.6482, 0.1956], ["O", "2a", 0.2044, 0.4448, 0.433], ["O", "2a", 0.2972, 0.8364, 0.5662], ["O", "2a", 0.367, 0.6286, 0.8057], ["O", "2a", 0.3778, 0.4395, 0.0957], ["O", "2a", 0.4077, 0.1015, 0.6188], ["O", "2a", 0.4949, 0.8638, 0.2371]]}}, "values": {"formation_energy_eV_per_atom": -1.726, "energy_above_hull_meV_per_atom": 0, "band_gap_eV": 2.73, "gap_is_direct": false, "least_direct_gap_eV": 2.76, "density_g_per_cm3": 4.2, "volume_Å3_per_atom": 13.19, "magnetic_order": "antiferromagnetic", "kind_of_order_is_decided_in_this_method": true, "net_moment_μB_per_formula_unit": 0.0, "dimensions_of_bonding": 3, "is_polar": true, "nearest_neighbours_Å": {"As–O": 1.68, "Al–O": 1.75, "Ga–O": 1.82, "Cu–O": 1.94}, "neighbours": {"Cu1 and Cu2": "5 O (4 at 1.94 to 1.98 and 1 at 2.41 to 2.42 Å)", "Ga": "4 O (2 at 1.82 and 2 at 1.84 Å) [GaO₄ tetrahedron, angles 105 to 112°]", "Al": "4 O (2 at 1.75 and 2 at 1.76 Å) [AlO₄ tetrahedron, angles 106 to 112°]", "As1 and As2": "4 O at 1.68 to 1.71 Å [AsO₄ tetrahedron, angles 107 to 114°]", "O1 and O10": "1 Al at 1.75 Å, 1 Ga at 1.82 Å and 1 Cu at 1.94 to 1.95 Å", "O2 and O9": "1 As at 1.71 Å and 2 Cu at 1.96 to 1.98 Å", "O3 and O4": "1 As at 1.68 to 1.69 Å and 1 Ga at 1.84 Å (As–O–Ga 128°)", "O5 and O6": "1 As at 1.68 Å and 2 Cu (1 at 1.96 and 1 at 2.41 to 2.42 Å)", "O7 and O8": "1 As at 1.68 Å and 1 Al at 1.76 Å (As–O–Al 131 to 132°)"}, "shortest_distances_of_other_pairs_Å": {"Cu–Al": 3.02, "Cu–Ga": 3.04, "Cu–Cu": 3.06, "Ga–Al": 3.21}, "lowest_mixture_of_other_formulas": [{"formula": "Cu3(AsO4)2", "space_group": "P2_1/c", "share_of_atoms": 0.406, "formation_energy_eV_per_atom": -1.177, "structure_is_from": "the Materials Project"}, {"formula": "CuAlO(AsO4)", "space_group": "P2_1/c", "share_of_atoms": 0.25, "formation_energy_eV_per_atom": -1.921, "structure_is_from": "the Materials Project"}, {"formula": "AlAsO4", "space_group": "P3_121", "share_of_atoms": 0.188, "formation_energy_eV_per_atom": -2.274, "structure_is_from": "the Materials Project"}, {"formula": "Ga2O3", "space_group": "C2/m", "share_of_atoms": 0.156, "formation_energy_eV_per_atom": -2.176, "structure_is_from": "the Materials Project"}], "energy_above_that_mixture_meV_per_atom": -1}, "notes_on_the_results": {"notes": ["Through its 5 O, each Cu shares an edge with 1 Cu, and corners with 2 Cu (Cu–O–Cu 111 to 112°), 1 Ga, 1 Al and 4 As. Through its 4 O, Ga shares corners with 2 Cu, 2 Al and 2 As. Through its 4 O, Al shares corners with 2 Cu, 2 Ga and 2 As. Through its 4 O, each As shares corners with 4 Cu, 1 Ga and 1 Al.", "The formation energy is relative to Cu's fitted energy, α-Ga, fcc Al, black As (not its usual form) and O₂'s fitted energy.", "Occupations of the d shells' natural orbitals, out of 1 for each spin, with U = 3 eV on Cu: Cu1, majority 1.00 × 3, 0.99 × 2 and minority 1.00 × 3, 0.99, 0.29; Cu2, majority 1.00 × 3, 0.99 × 2 and minority 1.00 × 3, 0.99, 0.29.", "The electrons with a U may settle in several states, and this is the lowest that a search found in this cell.", "The band gap is indirect, from a point near k = (0.14, 0.04, 0.34) to the zone-boundary point k = (0, 0.5, 0.5). The least direct gap lies at the zone-boundary point k = (0, 0.5, 0.5). Here k is in the reciprocal axes of the conventional cell."]}, "run_times": {"relaxation_and_ground_state": ["The learned potential PET-MAD, first guess at the structure, which DFT may not use (32 atoms): 47 s on 4 vCPUs (AMD EPYC).", "r²SCAN+U single point, 27 runs (spin-polarised): from 13 s (32 atoms, 24 k-points, light settings) to 78 s (32 atoms, 90 k-points) on 16 vCPUs (AMD EPYC), summing to 11 min.", "r²SCAN+U single point (32 atoms, 24 k-points, light settings): 17 s on 4 vCPUs (AMD EPYC).", "r²SCAN+U search for the lowest filling of the orbitals, 2 runs (32 atoms, 6 k-points, spin-polarised, light settings): 36 to 68 s each on 4 vCPUs (AMD EPYC).", "r²SCAN+U relaxation, 3 runs (32 atoms, 24 k-points, spin-polarised): from 31 s to 40 s (both of those: 5 steps) on 16 vCPUs (AMD EPYC), summing to 1.7 min.", "r²SCAN+U single point with band energies, 3 runs (32 atoms, 90 k-points, spin-polarised): from 2.0 min (bands at 67 k-points) to 2.3 min (bands at 93 k-points) on 16 vCPUs, summing to 6.6 min.", "Together these used 5.4 vCPU-hours."]}}